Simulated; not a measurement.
{"reaction": "Sn(OEt)4 + H2O → Sn(OH)(OEt)3 + EtOH", "what": "Exchange of OEt in tetraethoxotin with H2O, in the gas", "ligands": {"OEt": "ethoxo", "OH": "hydroxo"}, "about": "Each species is calculated as one uncharged molecule in vacuum, in its lowest form found, whatever its form in a real solid, liquid or vapour. Molecules are chosen to fill series, and some have never been made.", "series": ["Exchange of OEt in M(OEt)4 with H2O, in the gas", "Exchange of X in SnX4 with H2O, in the gas", "Exchange of OEt in Sn(OEt)4 with a co-reactant, in the gas"], "method": {"program": "The DFT code, in Gaussian basis sets, with all electrons and scalar relativity (X2C).", "structures": "Shapes, conformers and spins were searched with the learned potential OrbMol-v2. The lowest few of each spin were then relaxed in PBE0-D3(BJ), which also gave the harmonic vibrations. That used x2c-TZVPPall on C and H, and the energies' basis on other atoms.", "energies": "Single points on those structures, each with a search for lower electronic states, in x2c-TZVPPall (quadruple zeta from K on) with added diffuse functions, and with no counterpoise correction. Open shells are unrestricted, and so is a singlet where that lowers it. Each species has the spin that is lowest in ωB97M-V, which is the main method. ωB97M(2) is a double hybrid.", "CCSD(T)": "On restricted Hartree–Fock orbitals, in x2c-TZVPPall, plus MP2's change on going to x2c-QZVPPall with added diffuse functions. Hf to Hg instead have cc-pwCVTZ-PP and cc-pwCVQZ-PP, with core potentials. The valence is correlated, with any shells just under it, and the rest is frozen. It isn't extrapolated to a complete basis.", "thermal_terms": "An ideal gas at 1 bar, of rigid rotors with PBE0-D3(BJ)'s unscaled harmonic vibrations. The entropy of modes under about 100 cm⁻¹ is damped by Grimme's formula. Only one conformer counts, so entropies and free energies of floppy molecules are rough. All the methods share these terms, and the spin–orbit shift.", "charges_and_bond_orders": "Intrinsic charges and spin populations come from the DFT code's own form of intrinsic atomic orbitals, and bond orders are Wiberg–Mayer indices in similar orbitals.", "spin_orbit_coupling": "Its shift is that of self-consistent two-component PBE0, in a triple-zeta basis with spin–orbit core potentials on heavy atoms. A light degenerate radical has its first-order lowering instead, and a free F, Cl or Br atom has its hydride's shift plus that lowering (an atom's from the DFT code's built-in PBE atom)."}, "check_against_measurements": "This reaction counts as unchecked, as the check had too few cases like it. On 30 measured exchange enthalpies (nearly all the mean, per ligand, of replacing all of a centre's halides, methyls or hydrides with HF or water), ωB97M-V is off by a mean of 5 kJ/mol (11%), and passes the marks that were set beforehand.", "check_of_the_search": "Of 139 random reactions that were searched again, with 2.5 times the effort and other random starts, 0 of 263 species and 2 of 32 saddles came out over 4 kJ/mol lower. The largest fall in a barrier was 41 kJ/mol (13%). The reaction enthalpies moved by a mean of 0.1 kJ/mol (0.04%). That leaves out 1 whose repeat hadn't ended.", "products_less_reactants": {"enthalpy_at_298_K_kJ_per_mol": {"ωB97M-V": 5.8, "PBE0-D3(BJ)": 4.9, "r²SCAN-D4": 5.7, "ωB97M(2)": 6.2, "CCSD(T)": 8.3}, "agreement": "The 5 values agree on its sign. They span 3 kJ/mol, or 59% of ωB97M-V's.", "its_parts_kJ_per_mol": {"ωB97M-V electronic energy": 4.4, "spin–orbit shift": 0.0, "PBE0-D3(BJ) zero-point energy": 5.0, "heating to 298 K": -3.6}, "PBE0-D3(BJ)_entropy_at_298_K_J_per_mol_K": 38, "ωB97M-V_Gibbs_energy_at_1_bar_kJ_per_mol": {"298 K": -6, "500 K": -16, "700 K": -26}, "D3(BJ)_dispersion's_part_of_PBE0's_value_kJ_per_mol": 8.8}, "barrier": {"path": "One step, in the reactant's spin, in which one molecule of the co-reactant binds to the centre, and passes a hydrogen to the leaving ligand's donor atom. No other mechanism was searched, and one may be faster. Any complex of the two reactants isn't calculated here. Where a Lewis acid meets a base such as NH3 or H2O, the barrier from their complex can be higher by 100 kJ/mol or more.", "search": "It's the lowest found in 48 tries with the learned potential OrbMol-v2, refined in PBE0-D3(BJ). Only the potential's own saddle, which lies close by, was followed downhill to both sides.", "check_against_measurements": "This kind of step is unchecked, as the check had no such case. A check on 9 measured activation energies (of β-hydride elimination from alkyls of B, Al and Ga, and of the decay of SiH4, Si2H6 and GeH4) missed its marks, as only 5 gave a saddle in PBE0. With ωB97M-V added for such saddles, 9 of the same cases give one, and ωB97M-V is off by a mean of 10 kJ/mol (6.3%), and most on Si2H6, whose saddle lies under its products. Its changes between like molecules are 83% off, and too few are clear for a verdict.", "notes": ["The saddle lies below the separate reactants, which first bind to each other.", "In enthalpy the saddle lies below the separate products, so parting those takes more than this barrier."], "from_the_separate_reactants_to_the_saddle_without_tunnelling": {"enthalpy_at_298_K_kJ_per_mol": {"ωB97M-V": -13.4, "PBE0-D3(BJ)": -16.4, "r²SCAN-D4": -26.8, "ωB97M(2)": -10.3, "CCSD(T)": -8.8}, "agreement": "The 5 values agree on its sign. They span 18 kJ/mol, or 134% of ωB97M-V's.", "its_parts_kJ_per_mol": {"ωB97M-V electronic energy": -9.3, "spin–orbit shift": 0.1, "PBE0-D3(BJ) zero-point energy": 2.7, "heating to 298 K": -7.0}, "PBE0-D3(BJ)_entropy_at_298_K_J_per_mol_K": -165, "ωB97M-V_Gibbs_energy_at_1_bar_kJ_per_mol": {"298 K": 36, "500 K": 68, "700 K": 100}, "D3(BJ)_dispersion's_part_of_PBE0's_value_kJ_per_mol": -11.3}, "saddle_in_PBE0-D3(BJ)": {"imaginary_wavenumber_cm⁻¹": 947, "breaking": [{"bond": "O–H", "length_Å": 1.253, "order": 0.38}, {"bond": "Sn–O", "length_Å": 2.114, "order": 0.43}], "forming": [{"bond": "O–H", "length_Å": 1.175, "order": 0.45}, {"bond": "Sn–O", "length_Å": 2.154, "order": 0.4}], "moving_hydrogen's_intrinsic_charge_e": 0.38, "centre's_intrinsic_charge_e": 1.79, "atoms_Å": "Sn 0.000 0.000 0.000; C -2.647 0.785 -2.186; C -3.039 0.479 -0.759; O -2.087 -0.326 -0.083; H -3.420 1.388 -2.666; H -1.714 1.351 -2.218; H -2.520 -0.130 -2.768; H -3.146 1.403 -0.188; H -3.996 -0.050 -0.721; C 2.943 1.264 -1.356; C 1.696 1.040 -2.182; O 0.936 -0.062 -1.725; H 3.560 0.364 -1.336; H 2.683 1.528 -0.327; H 3.536 2.083 -1.767; H 1.968 0.815 -3.218; H 1.090 1.952 -2.191; C -1.241 2.290 2.358; C -0.081 2.595 1.436; O -0.187 1.949 0.185; H -2.190 2.561 1.890; H -1.268 1.227 2.611; H -1.147 2.850 3.291; H 0.860 2.331 1.933; H -0.046 3.669 1.225; C 2.635 -1.965 1.164; C 1.377 -1.721 1.967; O 0.813 -0.448 1.714; H 2.418 -1.975 0.092; H 3.372 -1.184 1.357; H 3.076 -2.930 1.424; H 0.648 -2.514 1.770; H 1.604 -1.742 3.037; O -0.605 -2.005 -0.506; H -1.674 -1.353 -0.480; H -0.279 -2.187 -1.392"}}, "rates": {"method": "Transition-state theory for this one path, with no tunnelling or recrossing, for a free precursor molecule in 100 Pa of the co-reactant. It's capped where the step or its reverse would outrun the collisions of hard spheres 5 Å across. Where the two bind by over about 90 kJ/mol, most of the precursor can be held as their complex, and reacts more slowly than this. It's the forward rate alone, in the high-pressure limit, so a small molecule at a reactor's pressure can be far slower, and a surface far faster. The rates aren't checked against measurements, and an error of 10 kJ/mol changes one 8-fold at 300 °C. The methods share their entropies, whose error can be tenfold too, and isn't in the spread.", "200 °C": {"log10_of_the_rate_per_s": {"ωB97M-V": 2.9, "PBE0-D3(BJ)": 3.3, "r²SCAN-D4": 4.4, "ωB97M(2)": 2.6, "CCSD(T)": 2.4}, "spread_across_methods_in_powers_of_ten": 2.0, "in_ωB97M-V": {"set_by": "the saddle", "ΔH_kJ_per_mol": -14, "log10_of_the_prefactor_of_exp(−ΔH/RT)_per_s": 1.4}}, "300 °C": {"log10_of_the_rate_per_s": {"ωB97M-V": 2.8, "PBE0-D3(BJ)": 3.0, "r²SCAN-D4": 4.0, "ωB97M(2)": 2.5, "CCSD(T)": 2.4}, "spread_across_methods_in_powers_of_ten": 1.6, "in_ωB97M-V": {"set_by": "the saddle", "ΔH_kJ_per_mol": -13, "log10_of_the_prefactor_of_exp(−ΔH/RT)_per_s": 1.6}}, "400 °C": {"log10_of_the_rate_per_s": {"ωB97M-V": 2.7, "PBE0-D3(BJ)": 2.9, "r²SCAN-D4": 3.7, "ωB97M(2)": 2.5, "CCSD(T)": 2.3}, "spread_across_methods_in_powers_of_ten": 1.4, "in_ωB97M-V": {"set_by": "the saddle", "ΔH_kJ_per_mol": -13, "log10_of_the_prefactor_of_exp(−ΔH/RT)_per_s": 1.7}}}, "species": [{"species": "Sn(OEt)4", "name": "tetraethoxotin", "formula": "C8H20O4Sn", "spin": "singlet", "starts_relaxed": {"by the learned potential": 64, "by DFT, until clearly higher": 2}, "in_PBE0-D3(BJ)": {"bonds_to_the_centre": [{"ligand": "OEt", "count": 4, "distances_Å": {"Sn–O": 1.949}, "bond_order": 0.73, "relaxed_force_constant_N_per_m": 326, "ligand's_intrinsic_charge_e": -0.45}], "angles_degrees": {"O–Sn–O": [105, 118]}, "centre's_charge_e": {"intrinsic": 1.8, "Bader": 2.44}, "dipole_moment_D": 0.01, "highest_filled_level_eV": -7.68, "orbital_gap_eV": 6.63, "zero_point_energy_kJ_per_mol": 736.0, "entropy_at_298_K_J_per_mol_K": 598, "strongest_harmonic_infrared_bands_[cm⁻¹,km/mol]": [[579, 154], [1099, 343], [1128, 522], [3021, 220], [3109, 184]], "atoms_Å": "Sn 0.000 0.000 0.000; C -3.159 0.244 -1.198; C -2.595 -1.103 -0.807; O -1.646 -1.017 0.240; H -3.925 0.132 -1.968; H -3.603 0.742 -0.335; H -2.379 0.896 -1.606; H -3.395 -1.751 -0.437; H -2.156 -1.593 -1.684; C 2.800 0.587 -1.815; C 1.446 0.576 -2.487; O 0.526 -0.294 -1.854; H 3.216 -0.421 -1.768; H 2.732 0.977 -0.795; H 3.497 1.225 -2.363; H 1.540 0.217 -3.516; H 1.043 1.595 -2.531; C -1.238 2.099 2.354; C -0.059 2.516 1.505; O -0.080 1.936 0.214; H -2.178 2.340 1.855; H -1.222 1.022 2.552; H -1.217 2.609 3.320; H 0.877 2.273 2.021; H -0.074 3.599 1.349; C 1.583 -2.921 0.662; C 1.203 -1.989 1.789; O 1.203 -0.627 1.400; H 0.847 -2.884 -0.148; H 2.557 -2.652 0.250; H 1.628 -3.954 1.015; H 0.225 -2.273 2.195; H 1.929 -2.069 2.603"}}, {"species": "H2O", "name": "water", "formula": "H2O", "smiles": "O", "spin": "singlet"}, {"species": "Sn(OH)(OEt)3", "name": "triethoxo(hydroxo)tin", "formula": "C6H16O4Sn", "spin": "singlet", "starts_relaxed": {"by the learned potential": 64, "by DFT, until clearly higher": 3}, "in_PBE0-D3(BJ)": {"bonds_to_the_centre": [{"ligand": "OH", "count": 1, "distances_Å": {"Sn–O": 1.952}, "bond_order": 0.74, "relaxed_force_constant_N_per_m": 335, "ligand's_intrinsic_charge_e": -0.47}, {"ligand": "OEt", "count": 3, "distances_Å": {"Sn–O": 1.947}, "bond_order": 0.72, "relaxed_force_constant_N_per_m": 328, "ligand's_intrinsic_charge_e": -0.46}], "angles_degrees": {"O–Sn–O": [104, 106, 108, 116]}, "centre's_charge_e": {"intrinsic": 1.82, "Bader": 2.46}, "dipole_moment_D": 0.49, "highest_filled_level_eV": -7.86, "orbital_gap_eV": 6.54, "zero_point_energy_kJ_per_mol": 587.3, "entropy_at_298_K_J_per_mol_K": 554, "strongest_harmonic_infrared_bands_[cm⁻¹,km/mol]": [[868, 112], [1099, 261], [1125, 334], [3023, 104], [3110, 94]], "atoms_Å": "Sn 0.000 0.000 0.000; O 0.007 1.752 0.861; H -0.422 1.725 1.719; C 0.107 2.587 -2.495; C -0.893 1.456 -2.416; O -0.322 0.265 -1.901; H 0.442 2.880 -1.497; H 0.975 2.288 -3.086; H -0.345 3.463 -2.967; H -1.261 1.206 -3.415; H -1.762 1.767 -1.823; C -1.511 -2.949 -0.504; C -1.400 -2.415 0.906; O -1.366 -0.999 0.961; H -2.385 -2.535 -1.008; H -1.595 -4.038 -0.497; H -0.623 -2.695 -1.093; H -2.275 -2.716 1.491; H -0.516 -2.837 1.398; C 3.306 0.534 -0.700; C 2.696 -0.847 -0.787; O 1.641 -1.039 0.138; H 2.581 1.305 -0.980; H 3.651 0.741 0.314; H 4.155 0.623 -1.382; H 3.448 -1.605 -0.546; H 2.353 -1.041 -1.810"}}, {"species": "EtOH", "name": "ethanol", "formula": "C2H6O", "smiles": "CCO", "spin": "singlet"}], "run_times": ["search over shapes, conformers and spins, with the learned potential OrbMol-v2, 4 runs (3 to 33 atoms): 13 to 1,170 s each on 4 vCPUs (AMD EPYC).", "PBE0-D3(BJ) relaxations and vibrations, in the DFT code, 2 runs (27 to 33 atoms): 442 to 471 s each on 16 vCPUs (AMD EPYC).", "single points in four functionals, with PBE0's charges and bond orders, in the DFT code, 3 runs (27 to 36 atoms): 147 to 237 s each on 16 vCPUs (AMD EPYC).", "PBE0-D3(BJ) relaxations and vibrations, in the DFT code, 2 runs (3 to 9 atoms): 7 to 13 s each on 4 vCPUs (AMD EPYC).", "single points in four functionals, with PBE0's charges and bond orders, in the DFT code, 2 runs (3 to 9 atoms): 13 to 28 s each on 4 vCPUs (AMD EPYC).", "PBE0 single points without and with spin–orbit coupling, in the DFT code, 2 runs (33 to 36 atoms): 32 to 34 s each on 16 vCPUs (AMD EPYC).", "CCSD(T) in a triple-zeta basis, and MP2 in a quadruple-zeta one, in the DFT code, 3 runs (27 to 36 atoms): 39 to 75 s each on one H200.", "PBE0 single points without and with spin–orbit coupling, in the DFT code, 2 runs (3 to 9 atoms): 3 to 4 s each on 4 vCPUs (AMD EPYC).", "CCSD(T) in a triple-zeta basis, and MP2 in a quadruple-zeta one, in the DFT code (3 atoms): 3 s on 4 vCPUs (AMD EPYC).", "PBE0 single points without and with spin–orbit coupling, in the DFT code (27 atoms): 32 s on 8 vCPUs (AMD EPYC).", "CCSD(T) in a triple-zeta basis, and MP2 in a quadruple-zeta one, in the DFT code (9 atoms): 7 s on 8 vCPUs (AMD EPYC).", "search for the saddle point, with the learned potential OrbMol-v2 (36 atoms): 2,140 s on 4 vCPUs (AMD EPYC).", "PBE0-D3(BJ) saddle search and vibrations, in the DFT code (36 atoms): 352 s on 16 vCPUs (AMD EPYC)."]}